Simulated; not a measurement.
{"material": "amorphous SiO₂/largely crystalline HfO₂ with an oxide layer of 75% Y and 25% Nb", "family": "dipole layers between amorphous silica and largely crystalline hafnia", "design": {"dopant": "Nb", "codopant": "Y", "share": 75}, "added_cations_1e14_per_cm2": {"Nb": 1.81, "Y": 5.44}, "method": "Learned potentials made this structure. NEP89 quenched the two films, and PET-MAD relaxed them, and then, with every mass set to 25 u, melted the middle of the stack at 5000 K, held it at 3200 K for 4.5 ps, cooled it to 1400 K in 9 ps and then to 100 K, and relaxed it. r²SCAN at 500 eV (PAW, Γ point, dipole correction) then relaxed it for up to 12 steps, towards 0.12 eV/Å. Atoms tagged 0 stayed where the potentials put them, and those tagged 2 moved as one body. The undoped stacks' and crystalline oxides' values were calculated beforehand in the DFT code, with the same PAW files. A threshold shift is the vacuum step of a blank, which is the same stack with a layer of HfO₂, less this stack's.", "check_against_measurements": "This method missed its check: for six elements, differences between mean shifts were 0.32 V off, where 0.25 was allowed and predicting no change gives 0.44. That supports a large change's direction, and not its size. The other quantities are unchecked. No measured shift was compared for Nb. Measured with Y alone, in other stacks: −0.14 V for 0.1 nm of its oxide, and −0.22 V for 0.7 nm (Zheng et al., IEEE Transactions on Electron Devices, 2022).", "limits": "There is no silicon channel, gate metal or fixed charge, and the layer was put at the interface by hand. The potentials have no explicit long-range electrostatics. PET-MAD's energies favour large dipoles more than r²SCAN's do, so it probably exaggerates differences between layers. The slab's free faces can set its gap. The melt's height is fixed by an assumed volume for each oxide, which the added thickness mostly repeats.", "note": "This is one small glass. Its step scatters from glass to glass by 0.6 to 1.2 V, depending on the layer, so only the mean of many is a prediction. A state's shares are as the DFT code divides it among the atoms, and another division would give other shares.", "zero_of_the_shifts": "The blank only adds HfO₂ to HfO₂, which should shift nothing, yet its vacuum step lies 0.26 ± 0.05 V from that of the stack with no layer, for an unknown cause. So the zero of these shifts is unsure by about that much, and those from the blank were mostly more negative than the measured ones.", "threshold_shift_of_all_cells_V": {"mean": -0.374, "standard_error": 0.071, "cells": 128, "mean_from_the_stack_with_no_layer": -0.109}, "r2SCAN": {"vacuum_step_hafnia_less_silica_eV": -2.191, "slab_gap_eV": 4.04, "highest_filled_state_shares": {"O": 0.93, "Si": 0.03, "Hf": 0.0, "Y": 0.03, "Nb": 0.01}, "lowest_empty_state_shares": {"O": 0.31, "Si": 0.01, "Hf": 0.06, "Y": 0.02, "Nb": 0.6}, "threshold_shift_V": 0.267, "largest_force_left_eV_per_angstrom": 0.073, "dopants": {"Nb": {"effective_coordination_number": 4.35, "oxygen_bond_angstrom": 1.905, "share_of_its_oxygens_on_Si": 0.22, "share_of_its_oxygens_on_Hf": 0.56}, "Y": {"effective_coordination_number": 5.4, "oxygen_bond_angstrom": 2.252, "share_of_its_oxygens_on_Si": 0.46, "share_of_its_oxygens_on_Hf": 0.57}}, "Si_O_Si_bridges": 39, "oxygens_on_one_Si": 18, "O_O_bonds": 0}, "structure_from_the_learned_potentials": {"cell_angstrom": [10.5, 10.5, 29.0], "elements": "O O O O O Si O Si O O O O Si O Si O Si O Si O O O O Si O Si Si Si O Si O O O Si O Si Si O Si Si O O Si O O Si O Si O O O O O O O Si Si O O O O Si O O O O O O Si O O Si O O O O Hf O Hf Hf Hf Hf O O O O O O O Hf O O O O O O Hf O Hf Hf O O O O O O Hf O O O O Hf O Hf O O O Hf O Hf O O O O Hf O O O O O Hf Hf Hf O O Hf Hf O O Hf O Hf Hf Hf O O O Y Nb O O Y Y Y Y Nb Y O O O O O O O O O", "tags": "1110100010101001100111111110100100011111110100100011001110100000010000101121112222212122212111212212111121221121212122222211221222121111121121121111111111111111111111", "positions_angstrom": [[4.47, 1.442, 10.46], [2.463, 7.647, 9.676], [4.174, 1.195, 13.194], [7.817, 4.798, 7.813], [10.139, 2.599, 12.256], [1.522, 1.25, 6.062], [5.402, 3.393, 7.556], [4.64, 0.647, 6.193], [9.081, 8.412, 19.418], [2.52, 8.545, 5.242], [8.241, 8.599, 13.572], [1.077, 5.396, 6.543], [4.9, 0.347, 9.338], [9.558, 6.74, 7.774], [8.636, 4.002, 6.657], [9.213, 1.071, 9.028], [3.99, 9.793, 16.746], [3.071, 0.876, 5.948], [10.462, 2.067, 8.416], [3.976, 4.487, 9.599], [2.83, 9.422, 15.687], [7.393, 6.862, 9.19], [0.323, 5.46, 18.056], [7.137, 7.364, 13.406], [6.221, 10.175, 12.831], [7.812, 9.952, 12.763], [4.473, 4.795, 11.091], [1.106, 8.886, 5.959], [7.206, 7.35, 11.76], [4.436, 5.568, 5.561], [0.708, 10.421, 5.499], [0.594, 2.796, 9.719], [4.964, 9.688, 5.56], [10.241, 6.297, 6.355], [1.336, 2.779, 5.457], [5.922, 6.625, 19.05], [3.547, 7.558, 10.9], [7.553, 2.237, 10.748], [3.774, 1.951, 11.833], [7.942, 0.812, 10.11], [3.537, 6.036, 11.64], [9.125, 5.126, 10.088], [2.011, 4.146, 6.089], [8.48, 10.279, 11.31], [1.316, 8.785, 7.586], [4.153, 4.334, 8.041], [2.152, 1.997, 11.699], [5.995, 3.208, 6.032], [0.04, 7.7, 5.577], [4.352, 5.691, 7.182], [3.331, 8.644, 12.011], [5.038, 7.544, 10.203], [7.597, 3.036, 5.926], [9.241, 5.176, 5.687], [3.482, 9.951, 9.329], [0.92, 2.978, 11.291], [6.451, 6.821, 10.468], [9.753, 3.099, 7.398], [6.063, 5.232, 10.97], [5.626, 4.54, 5.167], [3.855, 8.33, 7.481], [4.02, 8.399, 5.851], [4.667, 7.1, 5.115], [5.421, 1.825, 5.428], [1.115, 1.322, 7.607], [6.514, 0.066, 9.632], [2.792, 3.655, 7.442], [5.012, 0.698, 7.778], [2.661, 8.774, 8.503], [3.067, 4.83, 5.047], [1.297, 4.506, 11.696], [8.626, 5.834, 8.743], [5.676, 7.686, 13.944], [5.694, 0.235, 20.244], [2.273, 2.053, 23.952], [9.848, 2.292, 15.757], [3.895, 9.769, 19.784], [6.009, 8.194, 19.418], [7.523, 8.451, 23.525], [2.271, 5.864, 22.43], [0.523, 8.452, 23.527], [0.523, 3.2, 23.527], [7.523, 6.978, 22.137], [2.299, 3.217, 19.866], [0.522, 9.702, 21.942], [3.222, 4.792, 14.286], [0.523, 1.729, 22.137], [5.774, 7.306, 23.951], [0.523, 4.452, 21.944], [7.636, 4.256, 19.841], [9.271, 9.745, 23.898], [0.408, 0.383, 18.293], [2.265, 5.702, 20.099], [3.902, 0.515, 17.927], [9.272, 2.053, 23.951], [3.86, 8.62, 17.934], [4.023, 8.45, 23.528], [7.522, 1.728, 22.137], [0.097, 4.039, 16.354], [5.772, 5.864, 22.429], [7.826, 3.032, 18.263], [7.326, 6.056, 18.435], [1.389, 7.14, 13.754], [9.446, 7.652, 16.317], [2.272, 7.304, 23.953], [2.306, 0.425, 20.203], [5.772, 0.615, 22.426], [9.272, 7.304, 23.952], [7.622, 0.385, 18.289], [2.383, 8.422, 20.059], [4.02, 4.45, 21.946], [0.53, 9.484, 19.708], [7.522, 9.701, 21.941], [2.446, 7.037, 18.513], [4.021, 9.7, 21.944], [6.308, 2.765, 15.979], [2.27, 9.746, 23.901], [2.272, 0.615, 22.427], [0.523, 6.979, 22.138], [9.273, 0.616, 22.426], [5.772, 2.055, 23.952], [5.772, 4.496, 23.903], [2.512, 6.288, 16.643], [5.788, 3.203, 19.878], [7.522, 3.2, 23.527], [4.023, 1.728, 22.138], [4.478, 6.039, 18.473], [4.022, 6.977, 22.141], [7.52, 4.451, 21.944], [2.27, 4.495, 23.904], [9.25, 1.632, 18.746], [9.273, 5.865, 22.428], [7.48, 9.629, 19.822], [9.308, 3.029, 20.276], [4.101, 3.422, 17.887], [0.465, 4.303, 19.824], [4.064, 4.263, 19.777], [9.272, 4.494, 23.9], [9.267, 0.297, 20.331], [3.641, 4.748, 16.27], [5.773, 9.746, 23.9], [9.357, 6.902, 18.037], [10.048, 1.452, 14.014], [4.023, 3.2, 23.528], [9.3, 5.597, 20.235], [0.435, 4.591, 14.413], [5.856, 5.672, 20.386], [8.153, 3.992, 11.659], [1.74, 5.394, 13.374], [4.337, 3.497, 12.006], [7.235, 3.381, 13.66], [4.332, 9.323, 13.726], [5.927, 1.936, 17.972], [6.15, 1.506, 14.213], [0.73, 8.499, 15.374], [7.138, 4.504, 15.255], [2.164, 1.942, 18.123], [5.233, 10.313, 15.837], [8.253, 0.704, 13.778], [2.046, 3.41, 16.377], [0.761, 8.084, 18.163], [7.667, 5.914, 13.913], [0.201, 2.99, 18.207], [8.652, 4.824, 16.311], [5.578, 5.295, 15.848], [0.446, 10.332, 14.32]]}, "structure_after_r2SCAN": {"cell_angstrom": [10.5, 10.5, 29.0], "elements": "O O O O O Si O Si O O O O Si O Si O Si O Si O O O O Si O Si Si Si O Si O O O Si O Si Si O Si Si O O Si O O Si O Si O O O O O O O Si Si O O O O Si O O O O O O Si O O Si O O O O Hf O Hf Hf Hf Hf O O O O O O O Hf O O O O O O Hf O Hf Hf O O O O O O Hf O O O O Hf O Hf O O O Hf O Hf O O O O Hf O O O O O Hf Hf Hf O O Hf Hf O O Hf O Hf Hf Hf O O O Y Nb O O Y Y Y Y Nb Y O O O O O O O O O", "tags": "1110100010101001100111111110100100011111110100100011001110100000010000101121112222212122212111212212111121221121212122222211221222121111121121121111111111111111111111", "positions_angstrom": [[4.478, 1.544, 10.376], [2.47, 7.68, 9.702], [4.401, 1.289, 13.092], [7.817, 4.798, 7.813], [10.232, 2.778, 12.13], [1.522, 1.25, 6.062], [5.402, 3.393, 7.556], [4.64, 0.647, 6.193], [9.525, 9.06, 19.122], [2.52, 8.545, 5.242], [8.494, 8.618, 13.449], [1.077, 5.396, 6.543], [4.918, 0.382, 9.334], [9.558, 6.74, 7.774], [8.636, 4.002, 6.657], [9.188, 1.168, 9.048], [4.34, 10.282, 16.455], [3.071, 0.876, 5.948], [10.462, 2.067, 8.416], [4.012, 4.519, 9.601], [3.148, 9.84, 15.452], [7.405, 6.894, 9.11], [0.751, 6.037, 17.728], [7.341, 7.433, 13.248], [6.499, 10.279, 12.764], [8.09, 10.04, 12.751], [4.568, 4.888, 11.051], [1.106, 8.886, 5.959], [7.307, 7.535, 11.618], [4.436, 5.568, 5.561], [0.708, 10.421, 5.499], [0.685, 2.822, 9.655], [4.964, 9.688, 5.56], [10.241, 6.297, 6.355], [1.336, 2.779, 5.457], [6.381, 7.298, 18.738], [3.6, 7.664, 10.88], [7.565, 2.27, 10.91], [3.897, 2.069, 11.788], [7.964, 0.885, 10.164], [3.615, 6.125, 11.591], [9.19, 5.177, 10.073], [2.011, 4.146, 6.089], [8.657, 10.349, 11.263], [1.316, 8.785, 7.586], [4.153, 4.334, 8.041], [2.283, 2.188, 11.699], [5.995, 3.208, 6.032], [0.04, 7.7, 5.577], [4.352, 5.691, 7.182], [3.404, 8.708, 12.038], [5.076, 7.666, 10.164], [7.597, 3.036, 5.926], [9.241, 5.176, 5.687], [3.51, 9.95, 9.343], [1.036, 3.105, 11.198], [6.493, 6.941, 10.397], [9.753, 3.099, 7.398], [6.128, 5.372, 10.932], [5.626, 4.54, 5.167], [3.855, 8.33, 7.481], [4.02, 8.399, 5.851], [4.667, 7.1, 5.115], [5.421, 1.825, 5.428], [1.115, 1.322, 7.607], [6.537, 0.137, 9.677], [2.792, 3.655, 7.442], [5.012, 0.698, 7.778], [2.661, 8.774, 8.503], [3.067, 4.83, 5.047], [1.422, 4.658, 11.501], [8.626, 5.834, 8.743], [5.929, 7.769, 13.891], [6.151, 0.933, 19.887], [2.747, 2.755, 23.626], [10.033, 2.715, 15.983], [4.352, 10.372, 19.483], [6.452, 8.868, 19.124], [7.997, 9.153, 23.2], [2.745, 6.566, 22.104], [0.996, 9.154, 23.202], [0.997, 3.902, 23.202], [7.997, 7.68, 21.812], [2.769, 3.905, 19.642], [0.996, 10.404, 21.617], [3.513, 5.164, 14.065], [0.997, 2.431, 21.812], [6.248, 8.008, 23.626], [0.997, 5.154, 21.619], [8.09, 4.917, 19.517], [9.744, 10.447, 23.573], [0.885, 0.979, 17.989], [2.718, 6.38, 19.802], [4.332, 1.053, 17.57], [9.745, 2.755, 23.625], [4.289, 9.164, 17.668], [4.497, 9.153, 23.203], [7.995, 2.43, 21.811], [0.52, 4.504, 16.179], [6.246, 6.566, 22.104], [8.19, 3.713, 17.887], [7.778, 6.739, 18.109], [1.393, 7.194, 13.643], [9.825, 8.301, 16.052], [2.746, 8.006, 23.628], [2.833, 1.111, 19.894], [6.245, 1.317, 22.101], [9.746, 8.006, 23.627], [8.06, 1.002, 17.936], [2.808, 9.085, 19.756], [4.494, 5.152, 21.62], [0.941, 10.109, 19.391], [7.996, 10.404, 21.616], [2.883, 7.655, 18.19], [4.494, 10.403, 21.618], [6.528, 3.063, 15.746], [2.744, 10.448, 23.576], [2.746, 1.318, 22.102], [0.997, 7.681, 21.813], [9.746, 1.318, 22.1], [6.246, 2.757, 23.626], [6.246, 5.198, 23.578], [3.012, 6.798, 16.378], [6.258, 3.885, 19.653], [7.996, 3.902, 23.202], [4.496, 2.43, 21.813], [4.946, 6.678, 18.201], [4.496, 7.679, 21.816], [7.994, 5.153, 21.619], [2.743, 5.197, 23.579], [9.686, 2.27, 18.265], [9.746, 6.567, 22.103], [7.956, 10.302, 19.501], [9.71, 3.698, 19.886], [4.545, 3.991, 17.681], [0.922, 4.947, 19.538], [4.526, 4.945, 19.494], [9.746, 5.196, 23.575], [9.711, 0.984, 19.974], [4.075, 5.23, 15.986], [6.247, 10.448, 23.575], [9.805, 7.515, 17.755], [10.058, 2.015, 14.054], [4.496, 3.902, 23.203], [9.767, 6.282, 19.918], [0.76, 4.425, 14.149], [6.349, 6.364, 20.081], [8.285, 4.104, 11.662], [1.942, 5.538, 13.159], [4.527, 3.596, 11.991], [8.093, 3.356, 13.802], [4.643, 9.46, 13.585], [6.319, 2.504, 17.858], [6.438, 1.668, 14.046], [1.02, 9.037, 14.995], [7.622, 4.701, 15.204], [2.659, 2.53, 17.952], [5.603, 10.602, 15.515], [8.52, 0.754, 13.794], [2.484, 3.944, 16.19], [1.177, 8.657, 17.887], [7.82, 5.886, 13.563], [0.74, 3.582, 18.019], [9.152, 5.423, 16.016], [6.101, 5.602, 15.699], [0.681, 11.002, 14.24]]}, "run_times": ["melt and quench of 2 cells with the learned potential PET-MAD, 64 runs (166 atoms): 2,129 to 5,341 s each on 4 vCPUs (AMD EPYC, Intel Xeon).", "r²SCAN relaxation, 128 runs (166 atoms): 112 to 781 s each on 16 vCPUs (AMD EPYC, Intel Xeon).", "HSE06 single point, 4 runs (166 atoms): 390 to 720 s each on 16 vCPUs (AMD EPYC, Intel Xeon)."]}